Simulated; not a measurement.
{"formula": "Cs3B6H12Se4Br", "space_group": "P6_3mc", "property": "Pockels effect", "method": {"name": "r²SCAN perturbation theory for χ⁽²⁾, the Raman tensors, the Born charges and the vibrations at Γ, in a clamped cell at 0 K and at low optical frequency", "program": "The DFT code, with our own scripts for combining those by Veithen, Gonze and Ghosez's formula", "known_error": "In our tests on ten bulk crystals with gaps over 1.5 eV in r²SCAN, a main entry was typically 16% from the measured one and 0.6 to 1.3 times it, but three or four times off against films of AlN and GaN, and other entries were rougher."}, "notes": ["r is in Voigt's notation, with x along a and z along c. Symmetry gives the entries that aren't listed, and all change sign in the inverted crystal.", "Each largest value is over all polarisations of the light and directions of the field. The field's sense, which isn't given, is the one that makes r positive, and its parts' signs follow that.", "A field E changes the refractive index n by −n³rE/2.", "The groups that contain hydrogen are held in one orientation here. In a real crystal such groups often turn or are disordered, which can average their share of the effect away.", "The remaining notes are on the crystal's structure and ground state.", "The gap in r²SCAN is typically 20 to 30% too narrow, by our tests."], "structure": {"cell": {"a": 10.721, "c": 8.887}, "sites": [["Cs", "6c", 0.1558, 0.8442, 0], ["B", "6c", 0.2308, 0.7692, 0.3657], ["B", "6c", 0.4363, 0.5637, 0.6689], ["H", "6c", 0.4338, 0.5662, 0.8046], ["H", "6c", 0.4963, 0.5037, 0.6174], ["H", "12d", 0.1076, 0.4044, 0.3236], ["Se", "2b", "1/3", "2/3", 0.2765], ["Se", "6c", 0.2258, 0.7742, 0.5969], ["Br", "2a", 0, 0, 0.254]], "relaxed_in": "r²SCAN", "starting_structure": "a calculated one from the Materials Project"}, "values": {"largest_r_pm_per_V": 0.8, "largest_n3r_pm_per_V": 4.32, "largest_n3r_over_the_permittivity_along_the_field_pm_per_V": 0.81, "of_the_largest_r": {"light_polarised": "along c", "field": "along c", "electrons_part_pm_per_V": -0.5, "ions_part_pm_per_V": 1.29, "clamped_permittivity_along_the_field": 5.36, "vibrations_that_give_most": [{"frequency_cm-1": 61, "part_pm_per_V": 0.51, "kinetic_energy": "97% on Cs"}, {"frequency_cm-1": 168, "part_pm_per_V": 0.27, "kinetic_energy": "83% on Se and 12% on B"}, {"frequency_cm-1": 240, "part_pm_per_V": 0.19, "kinetic_energy": "45% on H, 37% on B and 17% on Se"}]}, "r_pm_per_V": {"r33": 0.8, "r13": -0.52, "r51": -0.41}, "electrons_parts_pm_per_V": {"r33": -0.5, "r13": 0.03, "r51": 0.03}, "ions_parts_pm_per_V": {"r33": 1.29, "r13": -0.55, "r51": -0.43}, "refractive_indices_for_light_polarised": {"across c": 1.755, "along c": 1.756}}, "ground_state": {"method": "r²SCAN", "program": "dft", "energy_above_hull_meV_per_atom": 0, "magnetic_order": "none"}, "notes_on_the_results": {"notes": ["The electrons' response keeps r²SCAN's own gap, which is about 5.0 eV on its k-mesh, though a mesh can miss the band edges. The cell is clamped, as above its acoustic resonances, so the part that a piezoelectric strain adds is left out.", "The product n³r is largest for about the same light and field as r.", "The ratio of n³r to the clamped permittivity along the field is largest for about the same light and field as r."]}, "run_times": {"this_property": ["r²SCAN DFPT Raman tensors and χ⁽²⁾ with their ground state (52 atoms, 2×2×2 k-mesh, 3×3×3 k-mesh for the density and further k-points of its own for the field's response): 2.8 min on 16 vCPUs (AMD EPYC).", "r²SCAN DFPT Γ-point phonons, permittivity and Born charges with their ground state (52 atoms, 3×3×3 k-mesh, further k-points of its own for the field's response): 4.3 min on 16 vCPUs (Intel Xeon).", "Together these used 1.9 vCPU-hours."]}}